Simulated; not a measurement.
{"formula": "CuGaS2", "space_group": "I-42d", "property": "the optical frequencies, with the atoms that move in each", "method": {"name": "lattice dynamics at Γ, starting from the crystal as relaxed in B3LYP", "program": "our DFT code", "run_in": "B3LYP", "as_run": ["Our DFT code calculated the vibrations at Γ by perturbation theory in B3LYP, for the relaxed crystal. The force constants come from a coarser k-mesh than usual, and are corrected by the change that r²SCAN shows between the two."], "in_general": "The harmonic frequencies at the zone centre of the primitive cell are calculated in the ground state's own method and magnetic order, for a metal or an insulator. They leave out the longitudinal shift, anharmonicity and the rest of the zone, so they can't show that a crystal is stable. Against 15 or more crystals' measurements, r²SCAN's and HSE06's highest frequency was typically 2 or 3% off, more if soft. Our DFT code gives the force constants, or VASP the forces on displaced atoms, from which our own scripts take them. The scripts impose the crystal's symmetry and the acoustic sum rule, and find the modes."}, "notes": ["Our DFT code calculated the vibrations at Γ by perturbation theory in B3LYP, for the relaxed crystal. The force constants come from a coarser k-mesh than usual, and are corrected by the change that r²SCAN shows between the two."], "structure": {"cell": {"a": 5.449, "c": 10.691}, "sites": [["Cu", "4a", 0, 0, 0], ["Ga", "4b", 0, 0, 0.5], ["S", "8d", 0.2574, 0.25, 0.125]], "relaxed_in": "B3LYP", "starting_structure": "a measured one from the Crystallography Open Database"}, "values": {"lowest_optical_vibration_at_Γ_in_cm⁻¹": 80, "highest_vibration_at_Γ_without_the_longitudinal_shift_in_cm⁻¹": 344}, "notes_on_the_results": {"notes": ["Optical vibrations at Γ in cm⁻¹, each with the element that has the largest share of its kinetic energy: 80 (×2, 82% Cu), 94 (57% Cu), 95 (86% Cu), 116 (×2, 47% Cu), 158 (×2, 57% Ga), 197 (72% Ga), 230 (75% S), 238 (×2, 84% S), 269 (100% S), 291 (100% S), 309 (×2, 63% S), 335 (82% S), 338 (×2, 84% S), 340 (100% S), 344 (84% S). In a polar crystal these are the transverse frequencies.", "Each element's frequency in cm⁻¹, if one of its atoms moved in every primitive cell, all in step, with the other atoms held, as a root mean square over sites and directions: Cu 111, Ga 197 and S 278. The root mean square of all the frequencies at Γ, with the three acoustic ones as zero, is 227 cm⁻¹."]}, "run_times": {"this_calculation": ["Our DFT code, B3LYP DFPT Γ-point phonons with their ground state (8 atoms, 32 k-points): 5.3 min on 16 vCPUs (Intel Xeon).", "Our DFT code, r²SCAN DFPT Γ-point phonons with their ground state (8 atoms, 32 k-points): 4.8 min on 4 vCPUs (Intel Xeon).", "Our DFT code, r²SCAN DFPT Γ-point phonons with their ground state (8 atoms, 147 k-points): 1.9 min on 16 vCPUs (AMD EPYC).", "Together these used 2.2 vCPU-hours."]}}